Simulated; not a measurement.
{"formula": "Ba2B4Se13", "space_group": "P2_1/c", "property": "point defect", "of": {"defect": "Cl on Se's site", "site": ["Se", "4e", 0.4552, 0.2255, 0.9426]}, "method": {"name": "DD-RSH-CAM supercell at one k-point, with the atoms held where r²SCAN left them after a search in PBEsol, and corrected for its size", "program": "VASP 6.6.1, with our DFT code for the band gap and the permittivities, and pydefect 0.10.1 for the correction", "known_error": "Seventeen donors' levels were 0.19 eV from measured ones on average, but the six deeper than 0.1 eV were 0.4 off and the worst 1.7."}, "notes": ["Charges from +1 to −1 were calculated, in a supercell of 76 atoms whose images lie 11.8 Å apart. There, at one mean-value k-point, away from Γ, VASP relaxed 13 defect structures with PBEsol, and then, with r²SCAN, the best at each charge that the defect held. A relaxation stops, often at its first step in the second functional, once it is predicted to gain under 4 meV more in the first or 8 meV in the second, and that gain is counted. One that runs out of steps may have up to 50 meV left. The size correction (after Kumagai and Oba) uses a static permittivity of 8.4 to 11.1 by axis. Of three sites it is on the one that is lowest at a charge of +1, by 0.42 and 0.52 eV in PBEsol. Its other charges were started only there, and on another site its levels may differ. Of the 13 sites that Se has, only three were calculated.", "Only the nearest neighbours are listed, so longer bonds may be left out.", "The remaining notes are on the crystal's structure and ground state.", "The gap in r²SCAN is typically 20 to 30% too narrow, by our tests."], "caution": "Some of these results are doubtful; see the notes after them.", "values": {"host_band_gap_eV": 2.71, "stable_charges": [1, 0, -1], "transition_levels": [{"charges": "+1/0", "above_valence_band_eV": 1.08, "below_conduction_band_eV": 1.63}, {"charges": "0/-1", "above_valence_band_eV": 1.22, "below_conduction_band_eV": 1.49}]}, "structure": {"cell": {"a": 12.89, "b": 11.791, "c": 13.103, "beta": 103.54}, "sites": [["Ba", "4e", 0.1028, 0.1008, 0.2197], ["Ba", "4e", 0.3624, 0.5909, 0.1081], ["B", "4e", 0.0299, 0.726, 0.0876], ["B", "4e", 0.2167, 0.2204, 0.52], ["B", "4e", 0.2368, 0.7314, 0.2948], ["B", "4e", 0.4842, 0.7269, 0.3993], ["Se", "4e", 0.0395, 0.1501, 0.8381], ["Se", "4e", 0.0864, 0.1153, 0.4878], ["Se", "4e", 0.1026, 0.6823, 0.4905], ["Se", "4e", 0.1323, 0.6254, 0.1951], ["Se", "4e", 0.1655, 0.6734, 0.8915], ["Se", "4e", 0.1849, 0.1131, 0.9844], ["Se", "4e", 0.2821, 0.2061, 0.6777], ["Se", "4e", 0.2976, 0.6422, 0.7144], ["Se", "4e", 0.3107, 0.1433, 0.433], ["Se", "4e", 0.3543, 0.621, 0.3706], ["Se", "4e", 0.419, 0.1545, 0.1857], ["Se", "4e", 0.4415, 0.6087, 0.8637], ["Se", "4e", 0.4552, 0.2255, 0.9426]], "relaxed_in": "r²SCAN", "starting_structure": "a measured one from the Crystallography Open Database"}, "ground_state": {"method": "r²SCAN", "program": "our DFT code", "energy_above_hull_meV_per_atom": 0, "magnetic_order": "none"}, "notes_on_the_results": {"notes": ["VASP then ran DD-RSH-CAM on three of the defect's structures and on the perfect cell, with the atoms held. Those are the states that were stable in r²SCAN or might become so, and the hybrid hasn't tested any other charge. The valence-band top is the perfect cell's highest level, moved by r²SCAN's step from its k-point to the true top, and the gap of 2.7 eV is DD-RSH-CAM's by our DFT code. DD-RSH-CAM's share of exact exchange falls from 100% at short range to 17% at long range, which is the inverse of the crystal's electronic permittivity, and is half way between at 0.4 Å.", "As the Fermi level rises through the gap, the defect's charge goes from +1 to 0, then −1. (+1/0) lies 1.08 eV above the valence-band top and 1.63 eV below the conduction-band bottom. (0/−1) lies 1.22 eV above the valence-band top and 1.49 eV below the conduction-band bottom.", "Counting from the valence-band top, the study from r²SCAN's energies, in HSE06's gap of 2.2 eV, has (+1/0) at 0.74 eV; (0/−1) at 0.88 eV. That puts (+1/0) 1.51 eV and (0/−1) 1.37 eV below HSE06's conduction-band bottom.", "At a charge of +1, it has 1 B at 1.88 Å, where Se had 1 B at 2.04 Å and 1 Se at 2.40 Å (of which 1 Se is now 3.47 Å away), and one Se atom has moved 1.1 Å away from the defect's site. At a charge of 0, with one unpaired electron and 86% of the atoms' spin on two Se, it has 1 B at 1.86 Å, where Se had 1 B at 2.04 Å and 1 Se at 2.40 Å (of which 1 Se is now 3.34 Å away), and lies 0.3 Å off the site. At a charge of −1, it has 1 B at 1.86 Å, where Se had 1 B at 2.04 Å and 1 Se at 2.40 Å (of which 1 Se is now 3.38 Å away), and lies 0.7 Å off the site.", "At a charge of +1, DD-RSH-CAM leaves a force of 0.9 eV/Å, net of any in the perfect cell, on an atom, so that state might gain up to some tenths of an eV by relaxing.", "The charge 0 is stable by only 0.07 eV, which is within this method's error, so it may not be stable at all."]}, "run_times": {"this_property": ["Our DFT code, r²SCAN DFPT permittivity and Born charges with their ground state (76 atoms, 8 k-points, further k-points of its own for the field's response): 8.2 min on 16 vCPUs (AMD EPYC).", "Our DFT code, RPA@r²SCAN dielectric matrix at one q-point with its ground state (76 atoms, 1 k-point, 8,076 empty bands, 100 eV screening cutoff): 55 min on 16 vCPUs (AMD EPYC).", "Our DFT code, DD-RSH-CAM single point (76 atoms, 2 k-points): 29 min on 32 vCPUs (Intel Xeon).", "Our DFT code, DD-RSH-CAM's screened stand-in single point with band energies (76 atoms, 2 k-points, bands at 1 k-point): 81 min on 32 vCPUs (Intel Xeon).", "Our DFT code, r²SCAN single point (76 atoms, 6 k-points): 21 s on 16 vCPUs (AMD EPYC).", "Our DFT code, HSE06 single point with band energies (76 atoms, 2 k-points, bands at 1 k-point): 45 min on 32 vCPUs (AMD EPYC).", "Our DFT code, r²SCAN single point with band energies (76 atoms, 12 k-points, bands at 4 k-points): 39 s on 16 vCPUs (AMD EPYC).", "Our DFT code, r²SCAN DFPT Γ-point phonons, permittivity and Born charges with their ground state (76 atoms, 8 k-points, further k-points of its own for the field's response): 32 min on 16 vCPUs (AMD EPYC).", "pydefect, finite-size charge corrections, 14 runs: 2 to 3 s each on 4 vCPUs, summing to 30 s.", "Its runs, timed or not, include those on the perfect crystal, and the semilocal search for the defect's structures."]}}